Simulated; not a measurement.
{"formula": "YOF", "space_group": "P4/nmm", "property": "Seebeck coefficient against doping and temperature", "of": {"carriers": "electrons"}, "method": {"name": "Boltzmann equation at a constant relaxation time, on r²SCAN's bands with spin–orbit coupling", "program": "The DFT code and BoltzTraP2 26.3.1"}, "notes": ["BoltzTraP2 interpolated the bands from 273 k-points that symmetry leaves distinct, and misses further points near the edges by about 1 meV.", "Each mass is that of one parabolic band with as many electrons and the same conductivity or Seebeck coefficient.", "The values without an axis are for grains of all orientations side by side.", "While one sign of carrier conducts, the coefficient depends on how the relaxation time changes with energy, and not on its length. The second set of values has scattering in proportion to the density of states, which in doped crystals missed measurements by more, nearly always falling short, and sometimes had the wrong sign.", "Doping only moves the Fermi level in the static crystal's bands, which is crude at 10²¹ per cm³. Phonon drag and polarons are left out, and whether the crystal can be so doped or so heated isn't calculated.", "The remaining notes are on the crystal's structure and ground state.", "A real form can lie above another if it is made at high pressure or temperature. DFT can also misrank two forms, as r²SCAN puts rutile above anatase, and hcp Co above bcc.", "The gap in r²SCAN is typically 20 to 30% too narrow, by our tests."], "caution": "Some of these results are doubtful; see the notes after them.", "structure": {"origin_choice": 2, "cell": {"a": 3.833, "c": 5.45}, "sites": [["Y", "2c", 0.25, 0.25, 0.2113], ["O", "2a", 0.75, 0.25, 0], ["F", "2b", 0.75, 0.25, 0.5]], "relaxed_in": "r²SCAN", "starting_structure": "a calculated one from the Materials Project"}, "values": {"net_doping_per_cm3": [1e+18, 1e+19, 1e+20, 1e+21], "seebeck_coefficient_microvolt_per_K": {"300 K": [-547, -358, -206, -102], "600 K": [-728, -531, -340, -180], "900 K": [-806, -608, -412, -228]}, "seebeck_coefficient_with_scattering_by_density_of_states_microvolt_per_K": {"300 K": [-392, -200, -44, -21], "600 K": [-554, -357, -171, -62], "900 K": [-653, -455, -263, -111]}, "seebeck_coefficient_by_axis_microvolt_per_K": {"a": {"300 K": [-546, -357, -207, -110], "600 K": [-737, -540, -350, -190], "900 K": [-815, -617, -420, -236]}, "c": {"300 K": [-550, -360, -204, -81], "600 K": [-703, -506, -314, -146], "900 K": [-777, -579, -383, -200]}}, "conductivity_over_relaxation_time_1e18_per_ohm_m_s": {"300 K": [0.03, 0.29, 2.4, 17], "600 K": [0.019, 0.19, 1.8, 16], "900 K": [0.016, 0.15, 1.5, 14]}, "conductivity_over_relaxation_time_by_axis_1e18_per_ohm_m_s": {"a": {"300 K": [0.032, 0.31, 2.6, 19], "600 K": [0.021, 0.21, 2.0, 18], "900 K": [0.018, 0.18, 1.8, 17]}, "c": {"300 K": [0.025, 0.24, 2.1, 14], "600 K": [0.015, 0.15, 1.4, 11], "900 K": [0.01, 0.1, 1.0, 8.8]}}, "fermi_level_above_the_conduction_band_bottom_eV": {"300 K": [-0.08, -0.02, 0.05, 0.15], "600 K": [-0.27, -0.15, -0.03, 0.12], "900 K": [-0.49, -0.31, -0.13, 0.07]}, "conductivity_mass_in_electron_masses": {"300 K": [0.95, 0.98, 1.2, 1.6], "600 K": [1.5, 1.5, 1.5, 1.8], "900 K": [1.8, 1.8, 1.8, 2.0]}, "seebeck_mass_in_electron_masses": {"300 K": [1.5, 1.6, 2.2, 3.7], "600 K": [3.1, 3.1, 3.3, 4.0], "900 K": [3.8, 3.8, 3.8, 4.1]}, "highest_power_factor_over_relaxation_time_1e10_W_per_m_K2_s": {"300 K": 18, "600 K": 51, "900 K": 74}, "doping_at_that_power_factor_per_cm3": {"300 K": 1e+21, "600 K": 1e+21, "900 K": 1e+21}, "seebeck_coefficient_at_that_power_factor_microvolt_per_K": {"300 K": -102, "600 K": -180, "900 K": -228}, "gap_of_these_bands_eV": 5.59}, "ground_state": {"method": "r²SCAN", "program": "dft", "energy_above_hull_meV_per_atom": 17, "magnetic_order": "none"}, "notes_on_the_results": {"notes": ["The bands have a gap of 5.59 eV, against a gap of 5.59 eV without spin–orbit coupling.", "Within 0.3 eV of their bottom, the conduction bands have minima at Γ (one valley) and at M (one valley, shared by 2 bands, 0.06 eV higher). Valleys with a barrier of under 15 meV between them count as one.", "The highest power factor is sought among the dopings of 10¹⁷ to 10²¹ per cm³ that give the coefficient the carriers' own sign, and leave the Fermi level within 0.5 eV of the gap. At 300, 600 and 900 K it is still rising at one of those limits.", "The remaining notes are on the crystal's structure and ground state.", "The crystal lies 17 meV per atom above another structure of this formula, a measured one (COD 2106385) in space group R-3m."], "on_the_method": {"known_error": "In our only tests with gaps over 1 eV in r²SCAN, on three oxides and TiCoSb, whose gaps reach 2.2 eV, it fell short of all 14 measured coefficients, typically by a third."}}, "run_times": {"this_property": ["r²SCAN+SOC single point with band energies, 2 runs (6 atoms, 108 k-points): 6 s (bands at 19 k-points) and 9 s (bands at 60 k-points) on 4 vCPUs (AMD EPYC).", "r²SCAN+SOC single point with band energies (6 atoms, 108 k-points, bands at 234 k-points): 10 s on 16 vCPUs (AMD EPYC).", "BoltzTraP2, band interpolation and Boltzmann transport (6 atoms, 8 bands, 273 irreducible k-points): 7 s on 4 vCPUs (AMD EPYC).", "BoltzTraP2, band interpolation and search for valleys (6 atoms, 8 bands, 273 irreducible k-points): 3 s on 4 vCPUs (AMD EPYC).", "Together these used 4.3 vCPU-minutes."]}}